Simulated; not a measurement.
{"formula": "CdNi2AsO6", "space_group": "P1", "property": "refractive index and optical absorption", "method": {"name": "r²SCAN+U by independent particles, moved to HSE06's gap, without excitons, local fields, phonons or spin–orbit coupling", "program": "dft", "known_error": "We have no test on magnets, and in our tests on 54 other crystals with direct gaps over 1.2 eV, it missed the refractive index measured below the gap by 3% on average."}, "notes": ["The onsets share the error of HSE06's gap. In our tests on 44 magnetic insulators of 3d metals, HSE06 missed the measured gap, mostly an edge of absorption, by 0.7 eV on average, and was usually too wide.", "The remaining notes are on the crystal's structure and ground state.", "In our tests on oxides of divalent Mn or Ni, the gap in r²SCAN with a U was mostly too narrow, by up to 1.8 eV.", "r²SCAN+U can choose the wrong magnetic order, or give one to a crystal that really has none."], "caution": "Some of these results are doubtful; see the notes after them.", "values": {"refractive_index_at_long_wavelengths": 2.36, "electronic_permittivity": 5.57, "refractive_index_at_589_nm": 3.22, "refractive_index_at_589_nm_by_polarisation": {"at 54° from b": 2.46, "at 18° from c": 3.11, "along a": 3.91}, "birefringence_at_long_wavelengths": 0.435, "birefringence_at_589_nm": 1.452, "abbe_number": null, "onset_of_direct_absorption_at_1_per_μm_eV": 2.09, "onset_above_band_gap_eV": 0.03, "onset_of_direct_absorption_at_10_per_μm_eV": 2.13, "direct_absorption_at_589_nm_per_μm": 4.3, "efficiency_of_an_ideal_solar_cell_0.5_μm_thick_by_direct_absorption_percent": 20.1}, "structure": {"cell": {"a": 4.978, "b": 5.039, "c": 5.472, "alpha": 63.04, "beta": 89.95, "gamma": 61.6}, "sites": [["Cd", "1a", 0, 0, 0], ["Ni", "1a", 0.2782, 0.4518, 0.8308], ["Ni", "1a", 0.7886, 0.4223, 0.3792], ["As", "1a", 0.4754, 0.0483, 0.4279], ["O", "1a", 0.0909, 0.4762, 0.1796], ["O", "1a", 0.2283, 0.9282, 0.6293], ["O", "1a", 0.4342, 0.9362, 0.1605], ["O", "1a", 0.564, 0.2348, 0.6194], ["O", "1a", 0.6561, 0.2718, 0.1758], ["O", "1a", 0.8481, 0.6041, 0.6115]], "relaxed_in": "r²SCAN+U (U = 2.4 eV on Ni)", "starting_structure": "a calculated one from the Alexandria database"}, "ground_state": {"method": "r²SCAN+U", "program": "dft", "energy_above_hull_meV_per_atom": 73, "magnetic_order": "antiferromagnetic"}, "notes_on_the_results": {"notes": ["Every transition is moved up by 1.30 eV, which makes the least direct gap 2.09 eV, as in HSE06. The band gap in HSE06 is 2.06 eV, and without phonons nothing is absorbed between the two.", "The transition across r²SCAN+U's least direct gap is weak: its Kane energy 2|p|²/m is 0.04 eV, as a mean over polarisations. No transition at that point up to 3.0 eV higher has a mean Kane energy of 1 eV. But absorption is strong just above that gap, so the transition across the least direct gap doesn't describe the edge.", "The polarisations' onsets lie close together: their spread, from where one reaches 1 per μm to where all do, is 0.01 eV.", "Up to 9 eV, the mean ε₂, smoothed by 0.1 eV, has peaks of 2.8 at 2.2 eV, 6.9 at 2.8 eV and 4.2 at 5.1 eV.", "Light of 589 nm lies above the direct gap, so the index there is the real part of a complex one, which we haven't tested and which can change fast with the wavelength. The mean index rises by 0.4633 from 656 to 486 nm, for an Abbe number of 4.8, which doesn't count, since the crystal absorbs at or near those wavelengths.", "Sunlight (AM1.5G) offers 13.3 mA/cm² above the band gap of 2.06 eV, of which a film 500 nm thick on a mirror, with no reflection at its front, absorbs 12.4. With only the radiative loss of a perfect absorber with that gap, a film's efficiency would be 20.1%. That is as uncertain as the absorption near the edge.", "The shift exceeds the gap that it corrects, so the strength of the absorption near the edge is uncertain. Where that absorption is strong, the index is uncertain too, even at long wavelengths. In a magnet one shift for all transitions is crude, and those within an ion's own shell, which colour many such crystals, are missing."]}, "run_times": {"this_property": ["HSE06 single point with band energies (20 atoms, 40 k-points, bands at 9 k-points, spin-polarised): 2.0 min on 16 vCPUs (Intel Xeon).", "r²SCAN+U single point with independent-particle optics (20 atoms, 192 k-points, 96-point k-mesh for the optics, 177 bands, k·p interpolation between the k-points, spin-polarised): 68 s on 16 vCPUs (AMD EPYC).", "r²SCAN+U single point with independent-particle optics (20 atoms, 192 k-points, 1 k-point for the optics, 45 empty bands, spin-polarised): 2.6 min on 16 vCPUs (Intel Xeon).", "Together these used 93 vCPU-minutes."]}}